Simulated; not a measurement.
{"formula": "LaCr2CmO6", "space_group": "Pmc2_1", "property": "refractive index and optical absorption", "method": {"name": "r²SCAN+U by independent particles, moved to HSE06's gap, without excitons, local fields, phonons or spin–orbit coupling", "program": "dft", "known_error": "We have no test on magnets, and in our tests on 54 other crystals with direct gaps over 1.2 eV, it missed the refractive index measured below the gap by 3% on average."}, "notes": ["Spin–orbit coupling, which is left out, narrows the band gap by an estimated 0.07 eV, and may move the onsets by as much.", "The onsets share the error of HSE06's gap. We have no test on such magnets, and in our tests on four magnetic dioxides of actinides HSE06 missed the measured gap by 0.3 eV on average.", "Coordinates of k are in the reciprocal axes of the conventional cell.", "The remaining notes are on the crystal's structure and ground state.", "Nearly all the compounds of Cm from which the hull is built are copies of like elements' compounds, so a missing competing phase is likelier than usual.", "In our tests on oxides, the gap in r²SCAN with a U missed measured ones by 0.5 eV on average, and was about as often too wide as too narrow.", "r²SCAN+U can choose the wrong magnetic order, or give one to a crystal that really has none."], "values": {"refractive_index_at_long_wavelengths": 2.19, "electronic_permittivity": 4.81, "refractive_index_at_589_nm": 2.24, "refractive_index_at_589_nm_by_polarisation": {"along a": 2.23, "along b": 2.25, "along c": 2.24}, "birefringence_at_long_wavelengths": 0.016, "birefringence_at_589_nm": 0.016, "abbe_number": 34, "onset_of_direct_absorption_at_1_per_μm_eV": 4.61, "onset_above_band_gap_eV": 0.26, "onset_of_direct_absorption_at_10_per_μm_eV": 5.16, "direct_absorption_at_589_nm_per_μm": 0, "efficiency_of_an_ideal_solar_cell_0.5_μm_thick_by_direct_absorption_percent": 0.0}, "structure": {"cell": {"a": 7.744, "b": 5.456, "c": 5.515}, "sites": [["La", "2a", 0, 0.2428, 0], ["Cr", "4c", 0.253, 0.2484, 0.4661], ["Cm", "2b", 0.5, 0.2602, 0.9205], ["O", "2a", 0, 0.3203, 0.4542], ["O", "2b", 0.5, 0.1651, 0.488], ["O", "4c", 0.2133, 0.0383, 0.7541], ["O", "4c", 0.2961, 0.4631, 0.1799]], "relaxed_in": "r²SCAN+U (U = 1 eV on Cr)", "starting_structure": "a guess, made by putting other elements into another crystal's structure, with its cell estimated from like compounds, by learned potentials and a fit to DFT's volumes"}, "ground_state": {"method": "r²SCAN+U", "program": "dft", "energy_above_hull_meV_per_atom": 3, "magnetic_order": "antiferromagnetic"}, "notes_on_the_results": {"notes": ["Every transition is moved up by 1.50 eV, which makes the least direct gap 4.40 eV, as in HSE06. The band gap in HSE06 is 4.35 eV, and without phonons nothing is absorbed between the two.", "The transition across r²SCAN+U's least direct gap, at the zone-boundary point k = (0, 0.5, 0.5), is forbidden or nearly so: its Kane energy 2|p|²/m is under 0.01 eV. The first transition at that point whose mean Kane energy is 1 eV or more lies 1.83 eV higher.", "Some polarisation reaches 1 per μm at 4.57 eV, and at 4.65 eV all of them do, a spread of 0.08 eV. By axis, it is first reached at 4.57 eV along a, 4.65 eV along b and 4.62 eV along c.", "Up to 11 eV, the mean ε₂, smoothed by 0.1 eV, has a peak of 7.0 at 9.0 eV.", "In a magnet one shift for all transitions is crude, and those within an ion's own shell, which colour many such crystals, are missing. Its magnetic order, with its orbitals, has less symmetry than the given structure, and so adds to any difference between polarisations. Domains, or warmth, would average that part out. If p, d or f levels of Cm form a band edge, spin–orbit coupling mixes them, which can brighten a weak or forbidden transition, though not one that parity forbids, and can shrink the spread between polarisations. r²SCAN+U misplaces the f levels of La and Cm, so the transitions from or to them are unreliable."]}, "run_times": {"this_property": ["HSE06 single point with band energies (20 atoms, 32 k-points, bands at 1 k-point, spin-polarised): 5.1 min on 16 vCPUs (Intel Xeon).", "r²SCAN+U single point with independent-particle optics, 2 runs (20 atoms, 200 k-points, spin-polarised): 5.0 min (1 k-point for the optics, 98 empty bands) and 76 min (122 empty bands, k·p interpolation between the k-points) on 16 vCPUs (Intel Xeon).", "Together these used 23 vCPU-hours."]}}